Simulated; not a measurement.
{"material": "amorphous As₃₈Ge₂₆Se₃₆", "nominal_atomic_percent": {"As": 38.0, "Ge": 26.0, "Se": 36.0}, "how_its_cells_were_made": "A learned potential (a NEP) cooled 6 melts of about 100 atoms (starting temperature 1200 K) at 0.7 K/ps, under 0.3 GPa, and another, PET-MAD, annealed them. VASP, in r²SCAN+rVV10 without spin, then relaxed each glass's atoms and volume at 0 K. The melts were cooled under a load, which was chosen to bring six trial glasses near their measured densities. So fast a quench leaves more disorder than a real glass has, and the composition may really crystallise or unmix.", "cell": "Number 4 of 6. One cell's values scatter about the glass's.", "atoms_in_the_cell": {"As": 38, "Ge": 26, "Se": 36}, "structure": {"method": "A learned potential's quench, last relaxed in r²SCAN+rVV10 by our DFT code.", "cubic_cell_side_angstrom": 14.028, "positions_angstrom": {"As": [[12.08, 6.46, 13.9], [4.82, 11.02, 13.69], [5.81, 12.54, 6.33], [7.08, 10.85, 5.02], [9.79, 2.43, 11.67], [1.26, 9.29, 13.93], [0.08, 10.65, 1.6], [0.29, 5.36, 13.85], [5.77, 0.74, 13.74], [8.83, 12.03, 6.24], [3.36, 3.15, 11.76], [6.5, 3.53, 8.77], [5.84, 3.33, 2.44], [4.09, 4.95, 13.29], [1.05, 6.86, 5.43], [12.82, 5.2, 3.26], [7.94, 5.71, 6.44], [1.65, 4.62, 6.27], [5.87, 4.25, 6.41], [12.87, 7.38, 2.1], [13.6, 11.82, 10.59], [10.35, 4.02, 8.46], [6.45, 7.69, 6.17], [4.39, 6.25, 6.54], [8.28, 5.27, 8.88], [11.93, 2.43, 4.3], [1.18, 7.18, 1.25], [7.3, 2.47, 0.67], [1.08, 4.76, 9.84], [10.38, 5.32, 2.81], [2.47, 8.44, 8.69], [0.36, 7.91, 7.53], [13.29, 4.34, 6.83], [11.59, 0.83, 12.39], [13.3, 5.99, 8.66], [12.66, 6.27, 5.44], [11.08, 4.38, 10.82], [6.84, 7.65, 11.99]], "Ge": [[1.41, 9.53, 11.29], [3.32, 9.75, 1.17], [0.89, 6.36, 11.69], [2.64, 13.9, 5.88], [3.84, 11.96, 4.79], [10.5, 13.09, 0.69], [10.5, 10.3, 6.17], [8.52, 10.99, 8.62], [6.45, 4.18, 13.12], [9.54, 1.79, 9.3], [11.17, 9.81, 3.01], [1.59, 3.25, 4.12], [3.68, 3.79, 1.36], [5.23, 1.21, 3.49], [3.27, 0.98, 13.11], [6.53, 12.49, 0.63], [2.51, 12.64, 9.43], [12.33, 13.95, 10.21], [6.17, 8.97, 0.0], [5.7, 2.9, 11.13], [12.67, 13.56, 1.93], [13.3, 3.3, 10.61], [7.43, 12.38, 3.05], [12.87, 13.16, 4.42], [9.2, 10.23, 13.34], [5.02, 10.69, 7.73]], "Se": [[10.78, 4.53, 0.55], [2.26, 1.93, 1.08], [4.37, 11.22, 9.96], [6.42, 0.63, 11.42], [8.96, 8.69, 11.54], [7.46, 0.57, 4.01], [2.94, 7.58, 11.86], [13.45, 1.59, 8.97], [9.71, 3.28, 3.83], [10.69, 9.79, 8.46], [1.48, 13.13, 11.52], [2.84, 5.12, 3.11], [3.99, 6.51, 8.89], [6.72, 8.98, 8.23], [10.36, 13.6, 8.91], [4.14, 13.3, 2.71], [4.73, 7.84, 1.54], [9.9, 8.53, 4.73], [0.64, 12.85, 0.79], [3.27, 0.45, 8.17], [1.95, 10.24, 3.1], [11.4, 11.0, 13.58], [9.82, 12.08, 2.92], [7.98, 12.16, 12.74], [3.24, 9.5, 6.64], [7.45, 1.45, 8.18], [13.43, 2.29, 12.76], [8.01, 5.94, 13.25], [12.8, 1.89, 2.09], [11.03, 0.43, 5.28], [8.18, 9.32, 1.25], [13.41, 8.11, 11.11], [3.75, 1.99, 5.25], [0.31, 0.38, 5.87], [12.67, 10.76, 5.03], [0.64, 11.53, 8.44]]}}, "density": {"method": "The volume that VASP's r²SCAN+rVV10 gave after the learned potential's quench.", "known_error": "It was about 4% under the measured density in 32 chalcogenide glasses and films.", "g_per_cm3": 4.56}, "thermal_conductivity": {"method": "Calculated by the harmonic theory of Allen and Feldman, in r²SCAN+rVV10 without spin, by our plane-wave PAW DFT code. That relaxed the cell's atoms again at its volume, to 0.003 eV/Å, and found its force constants by perturbation theory, at 300 eV and Γ. They were interpolated to 4×4×4 wavevectors, with the long-ranged forces of the Born charges. A mode's diffusivity sums its couplings to the others by the heat flux, and we gave that sum's delta function a Gaussian's standard deviation of 0.45 meV, which is four spacings of the lower half of the modes. The modes have Bose–Einstein statistics, and the structure is frozen at every temperature. Anharmonicity, the long free paths of sound waves, any electrons' heat and a film's interfaces are left out.", "known_error": "It usually reads low, and it failed its check on changes. For about 35 chalcogenide glasses and films at room temperature, it gave a median of about 0.75 of the measured value, and 0.6 to 1.15 for eight in ten. Most bulk selenides read about 0.7, as did Ge₂Sb₂Te₅, the best-measured film, while one laboratory's films and two Te-rich glasses mostly read high. It followed the changes among bulk Ge–Ga–Se glasses, but among like tellurides it did worse than assuming none. Other temperatures are unchecked, and many such glasses soften or crystallise below 600 K.", "at_300_k_w_per_m_k": 0.156, "along_x_y_and_z_at_300_k_w_per_m_k": [0.168, 0.166, 0.134], "by_temperature_w_per_m_k": {"100 K": 0.138, "150 K": 0.148, "200 K": 0.153, "250 K": 0.155, "300 K": 0.156, "400 K": 0.157, "500 K": 0.158, "600 K": 0.158}}, "dielectric_response": {"method": "Perturbation theory in r²SCAN+rVV10 by our DFT code, on one shifted k-point, with the ions' part from the harmonic modes at Γ. One soft mode can dominate that part in a cell.", "known_error": "These weren't checked against measurements, and defect levels in a quenched cell's gap can inflate them. In 99 chalcogenide cells the electronic constant was a median 6% above that of a method in VASP, and the static one 9%. In this cell, the program warned that the k-points may be too few for this response.", "electronic_dielectric_constant": 10.8, "static_dielectric_constant": 14.2, "mean_born_charges_e": {"As": 0.04, "Ge": 1.95, "Se": -1.45}}, "run_times": ["r²SCAN+rVV10 relaxation, perturbation theory with a field and Allen–Feldman sums in our DFT code (100 atoms): 1,121 s on 16 vCPUs (AMD EPYC)."]}